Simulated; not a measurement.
{"formula": "EuHo2S4", "space_group": "Pnma", "property": "refractive index and optical absorption", "method": {"name": "r²SCAN by independent particles, moved to HSE06's gap, without excitons, local fields, phonons or spin–orbit coupling", "program": "our DFT code", "known_error": "We have no test on magnets or with 4f electrons held in the core, and in our tests on 54 other crystals with direct gaps over 1.2 eV, it missed the refractive index measured below the gap by 3% on average."}, "notes": ["Spin–orbit coupling, which is left out, may lower the onsets.", "The onsets share the error of HSE06's gap. In our tests on three rock-salt chalcogenides of divalent europium, HSE06's gap was 1 to 1.5 eV narrower than the measured one, and we have no test on its other compounds.", "The remaining notes are on the crystal's structure and ground state.", "Ho is calculated as trivalent, with its 4f electrons held in the core, so their moment and levels are left out. Its PAW file is pslibrary's, regenerated with an added f projector that was set by agreement with VASP.", "r²SCAN can make the volume of a compound of divalent Eu 5% too small.", "r²SCAN puts europium's filled 4f states too high, so the real gap may be much wider than r²SCAN's.", "r²SCAN can choose the wrong magnetic order, or give one to a crystal that really has none."], "caution": "Some of these results are doubtful; see the notes after them.", "values": {"refractive_index_at_long_wavelengths": 2.45, "electronic_permittivity": 5.98, "refractive_index_at_589_nm": 2.43, "refractive_index_at_589_nm_by_polarisation": {"along a": 2.57, "along b": 2.27, "along c": 2.45}, "birefringence_at_long_wavelengths": 0.175, "birefringence_at_589_nm": 0.3, "abbe_number": null, "onset_of_direct_absorption_at_1_per_μm_eV": 1.65, "onset_above_band_gap_eV": 0.0, "onset_of_direct_absorption_at_10_per_μm_eV": 2.65, "direct_absorption_at_589_nm_per_μm": 7.6, "efficiency_of_an_ideal_solar_cell_0.5_μm_thick_by_direct_absorption_percent": 29.8}, "structure": {"cell": {"a": 11.872, "b": 3.946, "c": 14.192}, "sites": [["Eu", "4c", 0.2425, 0.25, 0.1622], ["Ho", "4c", 0.0673, 0.25, 0.3893], ["Ho", "4c", 0.0821, 0.25, 0.8999], ["S", "4c", 0.0877, 0.25, 0.5789], ["S", "4c", 0.2929, 0.25, 0.823], ["S", "4c", 0.3686, 0.25, 0.5287], ["S", "4c", 0.4764, 0.25, 0.2843]], "relaxed_in": "r²SCAN", "starting_structure": "a calculated one from the Materials Project"}, "ground_state": {"method": "r²SCAN", "program": "our DFT code", "energy_above_hull_meV_per_atom": 0, "magnetic_order_without_the_4f_moments_of_Ho": "antiferromagnetic", "kind_of_order_is_decided_in_this_method": false}, "notes_on_the_results": {"notes": ["Every transition is moved up by 1.46 eV, which makes the least direct gap 1.65 eV, as in HSE06. That is also its band gap.", "The transition across r²SCAN's least direct gap, at Γ, is weak: its Kane energy 2|p|²/m is 0.04 eV, as a mean over polarisations (0.00 along a, 0.11 along b and 0.00 along c). That is summed over the 2 transitions within about 0.03 eV of the lowest. The first transition at that point whose mean Kane energy is 1 eV or more lies 2.86 eV higher.", "Some polarisation reaches 1 per μm at 1.65 eV, and at 1.79 eV all of them do, a spread of 0.15 eV. By axis, it is first reached at 1.79 eV along a, 1.65 eV along b and 1.72 eV along c.", "Up to 9 eV, the mean ε₂, smoothed by 0.1 eV, has peaks of 2.3 at 1.9 eV, 1.9 at 2.7 eV and 7.9 at 5.8 eV.", "Light of 589 nm lies above the direct gap, so the index there is the real part of a complex one, which we haven't tested and which can change fast with the wavelength. The mean index doesn't rise from 656 nm to 486, where it is 2.59 and 2.50, so it has no Abbe number.", "Sunlight (AM1.5G) offers 24.2 mA/cm² above the band gap of 1.65 eV, of which a film 500 nm thick on a mirror, with no reflection at its front, absorbs 24.1. With only the radiative loss of a perfect absorber with that gap, a film's efficiency would be 29.8%. That is as uncertain as the absorption near the edge.", "The shift exceeds the gap that it corrects, so the strength of the absorption near the edge is uncertain. Where that absorption is strong, the index is uncertain too, even at long wavelengths. In a magnet one shift for all transitions is crude, and those within an ion's own shell, which colour many such crystals, are missing. The 4f electrons of Ho are held in the core, so every transition from or to them is missing, and the real crystal can absorb light below these onsets. r²SCAN misplaces the f levels of Eu, so the transitions from or to them are unreliable.", "The remaining notes are on the crystal's structure and ground state.", "The magnetic order is undecided, since the lowest states are too close to rank with confidence."]}, "run_times": {"this_property": ["Our DFT code, HSE06 single point with band energies (28 atoms, 12 k-points, bands at 4 k-points, spin-polarised): 11 min on 32 vCPUs (AMD EPYC).", "Our DFT code, r²SCAN single point with independent-particle optics (28 atoms, 56 k-points, 28-point k-mesh for the optics, 336 bands, k·p interpolation between the k-points, spin-polarised): 4.5 min on 16 vCPUs (AMD EPYC).", "Our DFT code, r²SCAN single point with independent-particle optics (28 atoms, 56 k-points, 1 k-point for the optics, 123 empty bands, spin-polarised): 3.0 min on 16 vCPUs (AMD EPYC).", "Together these used 8.0 vCPU-hours."]}}